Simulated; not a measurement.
{"formula": "Rb2HgNp3S8", "space_group": "R3m", "property": "refractive index and optical absorption", "method": {"name": "r²SCAN+rVV10 by independent particles, moved to HSE06's gap, without excitons, local fields, phonons or spin–orbit coupling", "program": "dft", "known_error": "We have no test on magnets, and in our tests on 54 other crystals with direct gaps over 1.2 eV, it missed the refractive index measured below the gap by 3% on average."}, "notes": ["Spin–orbit coupling, which is left out, splits a partly filled f shell, and may change the gap and this spectrum markedly.", "The onsets share the error of HSE06's gap. We have no test on such magnets, and in our tests on four magnetic dioxides of actinides HSE06 missed the measured gap by 0.3 eV on average.", "The remaining notes are on the crystal's structure and ground state.", "A partly filled 5f shell has several states in r²SCAN, and a calculation can end in one that is up to 0.1 eV per atom above the lowest, with another gap and another ranking of the magnetic orders.", "The ground state's moments on neptunium are the spins alone, without the orbital moments that spin–orbit coupling brings. The real moments on neptunium, and their order, may be quite different, or they may vanish.", "r²SCAN puts the filled 5f levels of neptunium too high and the empty ones too low, so the real gap may be much wider than r²SCAN's.", "r²SCAN+rVV10 can choose the wrong magnetic order, or give one to a crystal that really has none."], "caution": "Some of these results are doubtful; see the notes after them.", "values": {"refractive_index_at_long_wavelengths": 2.19, "electronic_permittivity": 4.8, "refractive_index_at_589_nm": 2.37, "refractive_index_at_589_nm_by_polarisation": {"across c": 2.5, "along c": 2.07}, "birefringence_at_long_wavelengths": 0.309, "birefringence_at_589_nm": 0.447, "abbe_number": null, "onset_of_direct_absorption_at_1_per_μm_eV": 2.44, "onset_above_band_gap_eV": 0.15, "onset_of_direct_absorption_at_10_per_μm_eV": 2.85, "direct_absorption_at_589_nm_per_μm": 0, "efficiency_of_an_ideal_solar_cell_0.5_μm_thick_by_direct_absorption_percent": 13.2}, "structure": {"cell": {"a": 8.067, "c": 24.118}, "sites": [["Rb", "3a", 0, 0, 0], ["Rb", "3a", 0, 0, 0.3536], ["Hg", "3a", 0, 0, 0.5485], ["Np", "9b", 0.1677, 0.8323, 0.8277], ["S", "3a", 0, 0, 0.221], ["S", "3a", 0, 0, 0.7701], ["S", "9b", 0.1566, 0.8434, 0.1044], ["S", "9b", 0.1781, 0.8219, 0.5599]], "relaxed_in": "r²SCAN+rVV10", "starting_structure": "a calculated one from the Alexandria database"}, "ground_state": {"method": "r²SCAN+rVV10", "program": "dft", "energy_above_hull_meV_per_atom": 78, "magnetic_order": "antiferromagnetic"}, "notes_on_the_results": {"notes": ["Every transition is moved up by 1.24 eV, which makes the least direct gap 2.30 eV, as in HSE06. That is also its band gap.", "The transition across r²SCAN+rVV10's least direct gap is forbidden or nearly so: its Kane energy 2|p|²/m is under 0.01 eV. The first transition at that point whose mean Kane energy is 1 eV or more lies 2.63 eV higher.", "Some polarisation reaches 1 per μm at 2.42 eV, and at 2.52 eV all of them do, a spread of 0.10 eV. By axis, it is first reached at 2.43 eV across c and 2.50 eV along c.", "Up to 9 eV, the mean ε₂, smoothed by 0.1 eV, has peaks of 1.8 at 3.0 eV, 5.4 at 5.7 eV and 4.2 at 6.6 eV.", "The mean index rises by 0.2471 from 656 to 486 nm, for an Abbe number of 5.5, which doesn't count, since the crystal absorbs at or near those wavelengths.", "Sunlight (AM1.5G) offers 9.0 mA/cm² above the band gap of 2.30 eV, of which a film 500 nm thick on a mirror, with no reflection at its front, absorbs 7.2. With only the radiative loss of a perfect absorber with that gap, a film's efficiency would be 13.2%. That is as uncertain as the absorption near the edge.", "The shift exceeds the gap that it corrects, so the strength of the absorption near the edge is uncertain. Where that absorption is strong, the index is uncertain too, even at long wavelengths. In a magnet one shift for all transitions is crude, and those within an ion's own shell, which colour many such crystals, are missing. With Np, spin–orbit coupling could lower the edge by anything from almost nothing to about 1.2 eV, and no value from this spectrum is corrected for that. If p, d or f levels of Hg and Np form a band edge, spin–orbit coupling mixes them, which can brighten a weak or forbidden transition, though not one that parity forbids, and can shrink the spread between polarisations. r²SCAN+rVV10 misplaces the f levels of Np, so the transitions from or to them are unreliable.", "The order of its spins splits polarisations that the given structure makes alike, so the spread of the onsets is unsure, and the birefringence may owe something to that order.", "The remaining notes are on the crystal's structure and ground state.", "The crystal's relaxation moved far from the starting structure."]}, "run_times": {"this_property": ["HSE06 single point with band energies, with its SCF unconverged, 2 runs (28 atoms, 15 k-points, bands at 5 k-points, spin-polarised): 1.7 to 2.0 min each on 32 vCPUs (AMD EPYC).", "PBEsol+U single point, 2 runs (28 atoms, 4 k-points, spin-polarised): 17 s to 2.8 min each on 4 vCPUs (AMD EPYC).", "PBEsol+U search for the lowest filling of the orbitals (28 atoms, 4 k-points, spin-polarised, light settings): 6.8 min on 4 vCPUs (AMD EPYC).", "HSE06 single point with band energies (28 atoms, 15 k-points, bands at 5 k-points, spin-polarised): 26 min on 32 vCPUs (AMD EPYC).", "r²SCAN+rVV10 single point with independent-particle optics, with its SCF unconverged (28 atoms, 50 k-points, 228 empty bands, spin-polarised): 6.7 min on 16 vCPUs (AMD EPYC).", "r²SCAN+rVV10 single point with independent-particle optics (28 atoms, 50 k-points, 228 empty bands, k·p interpolation between the k-points, spin-polarised): 71 min on 32 vCPUs (Intel Xeon).", "r²SCAN+rVV10 single point with independent-particle optics (28 atoms, 50 k-points, 1 k-point for the optics, 117 empty bands, spin-polarised): 12 min on 16 vCPUs (AMD EPYC).", "Together these used 60 vCPU-hours."]}}